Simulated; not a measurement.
{"material": "Cu₃Au(111) on NaTaO₃(120) (orthorhombic perovskite structure)", "family": "metal films on oxides and halides", "design": {"metal": "Cu3Au(111)", "substrate": "NaTaO3(120)"}, "interface": "Cu₃Au(111) on NaTaO₃(120) (orthorhombic perovskite structure)", "metal_structure": "L1₂", "model": "A clean film on a clean face, at 0 K. It is strained to a common cell with at least six of its atoms to a layer, and never to a smaller one or a multiple of that, even where the two lattices match, so it usually meets the face at many different sites. The work of adhesion is the work to part them, or twice the metal's surface energy if that is less. The contact angle follows from it by the Young–Dupré equation.", "method": "r²SCAN+rVV10 with PAW at 450 eV, in the DFT code. The learned potential PET-MAD searched for the face's reconstruction and the film's placing, and DFT relaxed the lowest that it found, with the ceramic's lower half held and the film's outer layers rigid. There is no dipole correction. Each material's crystal and surface energy, and an insulator's band edges, were calculated once beforehand, and aren't among this design's timed runs.", "check_against_measurements": {"summary": "The work of adhesion was compared with published wetting, mostly read at second hand (Harding 1970, Ogino 1973, Li 1992, Gladkikh 2015, and others). Nearly all is of liquid drops, whose works were divided by 0.78, the median ratio of the liquids' measured tensions to the calculated surface energies. On 46 pairs, changes were 0.73 J/m² off, against 0.84 for predicting none, but changes of substrate alone were no better than predicting none, and Fe, Co and Ni on silica came out about 1 J/m² too low. So the least change is supported only for a change of metal. A single contact angle, fitted to all pairs, does better, at 0.60. Pairs that reacted in the laboratory were left out, though some are allowed here, such as Ti on MgO. The angle was not scored, and the height and the barrier are unchecked. Three pairs that were found later, on Y₂O₃ and BaTiO₃, were missed by 0.4 to 0.6 J/m², and leave those figures nearly as they are. Only 16 of the listed crystals were compared, so the rest are unchecked, as are films of Sb, Bi and compounds.", "properties": {"work of adhesion": {"bar": "missed, with an error in a change of 0.73 J/m² where at most 0.45 was allowed, and 73% of signs right where 80% were needed", "least_change_taken_as_resolved": "0.8 J/m²"}}, "failed": {"a work of adhesion's change between two substrates": "an error in a change of 0.68 J/m², against a bar of 0.45 and 0.60 for predicting no change"}}, "warnings": ["A barrier below about 1 eV may be no barrier at all, since r²SCAN's Fermi level stops near its own conduction edge, which lies up to 0.8 eV below HSE06's.", "There is no Hubbard U, and no spin unless the metal is a magnet, so electrons that pass to the oxide's cations are poorly described.", "The film is perfectly ordered, and none of its elements is let gather at a face. Its contact angle is only formal."], "work_of_adhesion_J_per_m2": 0.53, "work_to_part_J_per_m2": 0.53, "work_to_part_before_sides_relax_J_per_m2": 0.65, "work_to_part_by_PET_MAD_J_per_m2": 0.29, "given_back_as_sides_relax_J_per_m2": {"film": 0.04, "ceramic": 0.08}, "contact_angle_degrees": 132, "metal_surface_energy_J_per_m2": 1.63, "ceramic_surface_energy_mean_of_both_faces_J_per_m2": 1.39, "first_layer_above_highest_ceramic_atom_angstrom": 1.97, "first_layer_to_nearest_ceramic_atom": {"Au–O": {"least_angstrom": 2.75, "mean_angstrom": 3.17, "film_atoms": 6, "film_atoms_near_the_least": 2, "near_means_within_angstrom": 0.35}, "Au–Na": {"least_angstrom": 2.95, "mean_angstrom": 3.5, "film_atoms": 6, "film_atoms_near_the_least": 2, "near_means_within_angstrom": 0.35}, "Au–Ta": {"least_angstrom": 3.71, "mean_angstrom": 4.22, "film_atoms": 6, "film_atoms_near_the_least": 4, "near_means_within_angstrom": 0.35}, "Cu–O": {"least_angstrom": 2.0, "mean_angstrom": 3.06, "film_atoms": 18, "film_atoms_near_the_least": 4, "near_means_within_angstrom": 0.35}, "Cu–Na": {"least_angstrom": 2.81, "mean_angstrom": 3.65, "film_atoms": 18, "film_atoms_near_the_least": 3, "near_means_within_angstrom": 0.35}, "Cu–Ta": {"least_angstrom": 3.58, "mean_angstrom": 4.29, "film_atoms": 18, "film_atoms_near_the_least": 7, "near_means_within_angstrom": 0.35}}, "in_the_top_angstrom_of_a_cell_of_the_bare_face": "2 O and 2 Na", "area_angstrom2": 146.3, "film_principal_strains": [0.0342, -0.0143], "angle_as_laid_between_film_shortest_in_plane_bond_and_face_shortest_repeat_degrees": 0.0, "k_mesh": [5, 1, 1], "electron_barrier_with_HSE06_edges_eV": 0.25, "ceramic_HSE06_gap_on_its_mesh_eV": 4.28, "barrier_range_over_the_middle_atoms_eV": 0.69, "barrier_definition": "The bulk's HSE06 conduction edge, lined up on the electrostatic potential at the slab's middle atoms, less the slab's r²SCAN+rVV10 Fermi level. The range is the span of those atoms' line-ups. That span is between single sites of a thin, relaxed slab, and isn't the mean's error. In 173 test designs the innermost atoms alone moved the mean by at most about 0.25 eV.", "bulk_HSE06_and_r2SCAN_edges_seconds_on_16_CPUs": 293, "crystals": ["NaTaO₃ is indexed in Pnma, with a = 5.504 Å, b = 7.742 Å, c = 5.435 Å, as DFT relaxed it. It started from the Crystallography Open Database's entry 2310716, which PET-MAD relaxed first.", "Cu₃Au is indexed in Pm-3m, with a = 3.716 Å, as DFT relaxed it. It started from the Crystallography Open Database's entry 9013496, which PET-MAD relaxed first."], "structure_relaxed_by_PET_MAD": {"cell_angstrom": [[0.0, 5.435, 0.0], [-26.916, 0.0, 0.0], [0.0, 0.0, 29.809]], "elements": ["O", "O", "O", "O", "Na", "Na", "O", "O", "Ta", "Ta", "Ta", "Ta", "O", "O", "Na", "Na", "O", "O", "O", "O", "O", "O", "O", "O", "Na", "Na", "O", "O", "Ta", "Ta", "Ta", "Ta", "O", "O", "Na", "Na", "O", "O", "O", "O", "O", "O", "O", "O", "Na", "Na", "O", "O", "Ta", "Ta", "Ta", "Ta", "O", "O", "Na", "Na", "O", "O", "O", "O", "O", "O", "O", "O", "Na", "Na", "O", "O", "Ta", "Ta", "Ta", "Ta", "O", "O", "Na", "Na", "O", "O", "O", "O", "O", "O", "O", "O", "Na", "Na", "O", "O", "Ta", "Ta", "Ta", "Ta", "O", "O", "Na", "Na", "O", "O", "O", "O", "O", "O", "O", "O", "Na", "Na", "O", "O", "Ta", "Ta", "Ta", "Ta", "O", "O", "Na", "Na", "O", "O", "O", "O", "Cu", "Cu", "Cu", "Cu", "Cu", "Cu", "Cu", "Cu", "Cu", "Cu", "Cu", "Cu", "Cu", "Cu", "Cu", "Cu", "Cu", "Cu", "Au", "Au", "Au", "Au", "Au", "Au", "Cu", "Cu", "Cu", "Cu", "Cu", "Cu", "Cu", "Cu", "Cu", "Cu", "Cu", "Cu", "Cu", "Cu", "Cu", "Cu", "Cu", "Cu", "Au", "Au", "Au", "Au", "Au", "Au", "Cu", "Cu", "Cu", "Cu", "Cu", "Cu", "Cu", "Cu", "Cu", "Cu", "Cu", "Cu", "Cu", "Cu", "Cu", "Cu", "Cu", "Cu", "Au", "Au", "Au", "Au", "Au", "Au", "Cu", "Cu", "Cu", "Cu", "Cu", "Cu", "Cu", "Cu", "Cu", "Cu", "Cu", "Cu", "Cu", "Cu", "Cu", "Cu", "Cu", "Cu", "Au", "Au", "Au", "Au", "Au", "Au"], "positions_angstrom": [[-0.742, 2.778, 5.554], [-14.2, 2.778, 5.554], [-7.505, 2.394, 5.5], [-20.963, 2.394, 5.5], [-2.934, 2.764, 6.199], [-16.391, 2.764, 6.199], [-9.87, 4.863, 6.743], [-23.328, 4.863, 6.743], [-6.6, 2.755, 6.979], [-20.058, 2.755, 6.979], [-13.196, 2.761, 7.012], [-26.654, 2.761, 7.012], [-3.122, 0.544, 6.775], [-16.58, 0.544, 6.775], [-9.676, 2.643, 6.118], [-23.134, 2.643, 6.118], [-5.266, 4.085, 6.868], [-18.724, 4.085, 6.868], [-11.685, 1.618, 7.057], [-25.143, 1.618, 7.057], [-12.685, 4.512, 7.476], [-26.143, 4.512, 7.476], [-5.806, 1.216, 7.7], [-19.264, 1.216, 7.7], [-1.227, 0.015, 8.257], [-14.685, 0.015, 8.257], [-7.878, 3.179, 8.258], [-21.336, 3.179, 8.258], [-4.254, 5.406, 8.034], [-17.711, 5.406, 8.034], [-10.954, 5.404, 8.044], [-24.412, 5.404, 8.044], [-0.876, 2.278, 8.396], [-14.333, 2.278, 8.396], [-7.748, 0.028, 8.475], [-21.206, 0.028, 8.475], [-3.192, 3.898, 8.657], [-16.65, 3.898, 8.657], [-9.702, 1.158, 8.953], [-23.16, 1.158, 8.953], [-10.445, 3.878, 9.247], [-23.903, 3.878, 9.247], [-3.39, 1.219, 9.373], [-16.848, 1.219, 9.373], [-12.334, 2.703, 10.043], [-25.792, 2.703, 10.043], [-5.603, 4.974, 9.793], [-19.061, 4.974, 9.793], [-2.276, 2.718, 9.986], [-15.734, 2.718, 9.986], [-9.039, 2.717, 9.982], [-22.497, 2.717, 9.982], [-12.241, 0.422, 9.888], [-25.699, 0.422, 9.888], [-5.39, 2.648, 10.107], [-18.848, 2.648, 10.107], [-1.087, 4.294, 10.298], [-14.544, 4.294, 10.298], [-7.465, 1.576, 10.545], [-20.923, 1.576, 10.545], [-8.142, 4.289, 10.805], [-21.609, 4.294, 10.823], [-1.092, 1.557, 11.038], [-14.581, 1.538, 11.023], [-10.204, 5.407, 11.201], [-23.688, 5.37, 11.253], [-3.359, 3.125, 11.458], [-16.816, 3.123, 11.458], [-13.344, 0.023, 11.321], [-26.803, 0.004, 11.32], [-6.587, 5.425, 11.32], [-20.043, 5.413, 11.324], [-9.996, 2.3, 11.553], [-23.459, 2.277, 11.544], [-3.296, 5.426, 11.305], [-16.74, 5.416, 11.284], [-12.151, 4.013, 11.982], [-25.758, 3.887, 11.956], [-5.198, 1.169, 12.121], [-18.627, 1.135, 12.094], [-5.897, 3.9, 12.377], [-19.373, 3.856, 12.381], [-12.475, 1.267, 12.618], [-25.821, 1.115, 12.682], [-7.851, 2.729, 12.854], [-21.377, 2.746, 12.91], [-1.302, 5.044, 12.977], [-14.723, 4.996, 12.975], [-11.367, 2.723, 13.273], [-24.839, 2.68, 13.262], [-4.667, 2.694, 13.272], [-18.131, 2.646, 13.261], [-7.827, 0.418, 13.077], [-21.161, 0.421, 13.16], [-0.972, 2.75, 13.047], [-14.433, 2.713, 13.05], [-9.719, 3.801, 13.876], [-23.437, 4.159, 13.514], [-2.936, 1.795, 13.931], [-16.385, 1.743, 13.904], [-3.881, 4.362, 14.229], [-17.335, 4.31, 14.21], [-10.447, 1.221, 14.337], [-23.607, 1.532, 14.427], [-5.841, 5.456, 15.159], [-19.337, 5.279, 15.123], [-12.481, 3.254, 14.566], [-25.974, 3.162, 14.561], [-9.041, 0.033, 14.408], [-22.471, 0.029, 14.39], [-2.403, 0.059, 14.381], [-15.861, 0.007, 14.356], [-5.764, 2.247, 14.6], [-19.184, 2.148, 14.61], [-12.578, 0.07, 15.02], [-26.027, -0.006, 15.034], [-8.064, 5.628, 15.943], [-21.588, 4.651, 15.782], [-1.297, -0.036, 15.827], [-14.798, -0.078, 15.831], [-1.305, 5.165, 17.787], [-23.77, 2.418, 17.924], [-10.33, 5.034, 17.957], [-5.79, 2.365, 17.909], [-19.26, 5.132, 18.037], [-14.805, 2.372, 17.976], [-3.53, 3.813, 17.937], [-25.904, 1.141, 17.996], [-12.468, 3.78, 17.943], [-8.014, 0.995, 17.791], [-21.502, 3.934, 17.682], [-17.014, 1.105, 17.928], [-1.338, 2.556, 17.974], [-23.782, 5.31, 17.926], [-10.314, 2.5, 17.947], [-5.779, 5.203, 18.05], [-19.257, 2.543, 17.878], [-14.774, 5.203, 17.79], [-3.561, 1.109, 17.798], [-25.937, 3.829, 17.846], [-12.479, 1.092, 17.879], [-8.011, 3.692, 17.896], [-21.474, 1.221, 17.861], [-17.021, 3.81, 17.813], [-2.839, 2.437, 20.021], [-25.277, 5.162, 20.044], [-11.825, 2.44, 20.063], [-7.336, 5.145, 20.036], [-20.767, 2.548, 19.963], [-16.294, 5.197, 19.99], [-5.038, 1.078, 20.063], [-0.604, 3.836, 20.005], [-14.065, 1.093, 20.022], [-9.55, 3.786, 20.05], [-23.012, 1.135, 20.037], [-18.505, 3.839, 20.056], [-2.829, 5.164, 19.99], [-25.28, 2.5, 20.063], [-11.822, 5.182, 20.05], [-7.308, 2.38, 19.988], [-20.804, 5.213, 20.022], [-16.304, 2.483, 20.023], [-5.083, 3.778, 20.058], [-0.61, 1.084, 20.014], [-14.07, 3.845, 20.0], [-9.558, 1.07, 20.002], [-23.006, 3.85, 19.981], [-18.554, 1.139, 20.051], [-4.387, 5.178, 22.163], [-26.817, 2.46, 22.163], [-13.359, 5.178, 22.163], [-8.873, 2.46, 22.163], [-22.331, 5.178, 22.163], [-17.845, 2.46, 22.163], [-2.144, 1.102, 22.163], [-24.574, 3.819, 22.163], [-11.116, 1.102, 22.163], [-6.63, 3.819, 22.163], [-20.088, 1.102, 22.163], [-15.602, 3.819, 22.163], [-4.387, 2.46, 22.163], [-26.817, 5.178, 22.163], [-13.359, 2.46, 22.163], [-8.873, 5.178, 22.163], [-22.331, 2.46, 22.163], [-17.845, 5.178, 22.163], [-2.144, 3.819, 22.164], [-24.574, 1.102, 22.164], [-11.116, 3.819, 22.164], [-6.63, 1.102, 22.164], [-20.088, 3.819, 22.164], [-15.602, 1.102, 22.164], [-1.396, 5.178, 24.309], [-23.826, 2.46, 24.309], [-10.368, 5.178, 24.309], [-5.882, 2.46, 24.309], [-19.34, 5.178, 24.309], [-14.854, 2.46, 24.309], [-3.639, 3.819, 24.309], [-26.069, 1.102, 24.309], [-12.611, 3.819, 24.309], [-8.125, 1.102, 24.309], [-21.583, 3.819, 24.309], [-17.097, 1.102, 24.309], [-1.396, 2.46, 24.309], [-23.826, 5.178, 24.309], [-10.368, 2.46, 24.309], [-5.882, 5.178, 24.309], [-19.34, 2.46, 24.309], [-14.854, 5.178, 24.309], [-3.639, 1.102, 24.309], [-26.069, 3.819, 24.309], [-12.611, 1.102, 24.309], [-8.125, 3.819, 24.309], [-21.583, 1.102, 24.309], [-17.097, 3.819, 24.309]]}, "structure_relaxed_by_DFT": {"cell_angstrom": [[0.0, 5.435, 0.0], [-26.916, 0.0, 0.0], [0.0, 0.0, 29.809]], "elements": ["O", "O", "O", "O", "Na", "Na", "O", "O", "Ta", "Ta", "Ta", "Ta", "O", "O", "Na", "Na", "O", "O", "O", "O", "O", "O", "O", "O", "Na", "Na", "O", "O", "Ta", "Ta", "Ta", "Ta", "O", "O", "Na", "Na", "O", "O", "O", "O", "O", "O", "O", "O", "Na", "Na", "O", "O", "Ta", "Ta", "Ta", "Ta", "O", "O", "Na", "Na", "O", "O", "O", "O", "O", "O", "O", "O", "Na", "Na", "O", "O", "Ta", "Ta", "Ta", "Ta", "O", "O", "Na", "Na", "O", "O", "O", "O", "O", "O", "O", "O", "Na", "Na", "O", "O", "Ta", "Ta", "Ta", "Ta", "O", "O", "Na", "Na", "O", "O", "O", "O", "O", "O", "O", "O", "Na", "Na", "O", "O", "Ta", "Ta", "Ta", "Ta", "O", "O", "Na", "Na", "O", "O", "O", "O", "Cu", "Cu", "Cu", "Cu", "Cu", "Cu", "Cu", "Cu", "Cu", "Cu", "Cu", "Cu", "Cu", "Cu", "Cu", "Cu", "Cu", "Cu", "Au", "Au", "Au", "Au", "Au", "Au", "Cu", "Cu", "Cu", "Cu", "Cu", "Cu", "Cu", "Cu", "Cu", "Cu", "Cu", "Cu", "Cu", "Cu", "Cu", "Cu", "Cu", "Cu", "Au", "Au", "Au", "Au", "Au", "Au", "Cu", "Cu", "Cu", "Cu", "Cu", "Cu", "Cu", "Cu", "Cu", "Cu", "Cu", "Cu", "Cu", "Cu", "Cu", "Cu", "Cu", "Cu", "Au", "Au", "Au", "Au", "Au", "Au", "Cu", "Cu", "Cu", "Cu", "Cu", "Cu", "Cu", "Cu", "Cu", "Cu", "Cu", "Cu", "Cu", "Cu", "Cu", "Cu", "Cu", "Cu", "Au", "Au", "Au", "Au", "Au", "Au"], "positions_angstrom": [[-0.742, 2.778, 5.554], [-14.2, 2.778, 5.554], [-7.505, 2.394, 5.5], [-20.963, 2.394, 5.5], [-2.934, 2.764, 6.199], [-16.391, 2.764, 6.199], [-9.87, 4.863, 6.743], [-23.328, 4.863, 6.743], [-6.6, 2.755, 6.979], [-20.058, 2.755, 6.979], [-13.196, 2.761, 7.012], [-26.654, 2.761, 7.012], [-3.122, 0.544, 6.775], [-16.58, 0.544, 6.775], [-9.676, 2.643, 6.118], [-23.134, 2.643, 6.118], [-5.266, 4.085, 6.868], [-18.724, 4.085, 6.868], [-11.685, 1.618, 7.057], [-25.143, 1.618, 7.057], [-12.685, 4.512, 7.476], [-26.143, 4.512, 7.476], [-5.806, 1.216, 7.7], [-19.264, 1.216, 7.7], [-1.227, 0.015, 8.257], [-14.685, 0.015, 8.257], [-7.878, 3.179, 8.258], [-21.336, 3.179, 8.258], [-4.254, 5.406, 8.034], [-17.711, 5.406, 8.034], [-10.954, 5.404, 8.044], [-24.412, 5.404, 8.044], [-0.876, 2.278, 8.396], [-14.333, 2.278, 8.396], [-7.748, 0.028, 8.475], [-21.206, 0.028, 8.475], [-3.192, 3.898, 8.657], [-16.65, 3.898, 8.657], [-9.702, 1.158, 8.953], [-23.16, 1.158, 8.953], [-10.445, 3.878, 9.247], [-23.903, 3.878, 9.247], [-3.39, 1.219, 9.373], [-16.848, 1.219, 9.373], [-12.334, 2.703, 10.043], [-25.792, 2.703, 10.043], [-5.603, 4.974, 9.793], [-19.061, 4.974, 9.793], [-2.276, 2.718, 9.986], [-15.734, 2.718, 9.986], [-9.039, 2.717, 9.982], [-22.497, 2.717, 9.982], [-12.241, 0.422, 9.888], [-25.699, 0.422, 9.888], [-5.39, 2.648, 10.107], [-18.848, 2.648, 10.107], [-1.087, 4.294, 10.298], [-14.544, 4.294, 10.298], [-7.465, 1.576, 10.545], [-20.923, 1.576, 10.545], [-8.147, 4.291, 10.779], [-21.617, 4.3, 10.793], [-1.088, 1.563, 11.028], [-14.578, 1.542, 11.013], [-10.205, 5.401, 11.205], [-23.698, 5.367, 11.271], [-3.367, 3.131, 11.439], [-16.828, 3.125, 11.435], [-13.341, 0.018, 11.329], [-26.798, -0.002, 11.33], [-6.582, 5.43, 11.326], [-20.044, 5.412, 11.328], [-10.006, 2.294, 11.536], [-23.463, 2.292, 11.533], [-3.273, 5.433, 11.322], [-16.727, 5.417, 11.29], [-12.168, 3.996, 11.96], [-25.784, 3.876, 11.946], [-5.195, 1.167, 12.1], [-18.625, 1.126, 12.071], [-5.895, 3.893, 12.343], [-19.378, 3.84, 12.346], [-12.46, 1.252, 12.608], [-25.785, 1.102, 12.66], [-7.842, 2.734, 12.876], [-21.377, 2.748, 12.967], [-1.32, 5.062, 12.969], [-14.743, 4.996, 12.952], [-11.372, 2.724, 13.284], [-24.841, 2.681, 13.281], [-4.674, 2.702, 13.28], [-18.144, 2.641, 13.263], [-7.833, 0.415, 13.048], [-21.174, 0.391, 13.126], [-0.979, 2.755, 13.064], [-14.425, 2.705, 13.078], [-9.751, 3.829, 13.842], [-23.521, 4.244, 13.498], [-2.963, 1.787, 13.914], [-16.41, 1.729, 13.881], [-3.885, 4.341, 14.223], [-17.352, 4.288, 14.187], [-10.431, 1.262, 14.342], [-23.548, 1.625, 14.411], [-5.816, 5.503, 15.247], [-19.353, 5.262, 15.151], [-12.532, 3.249, 14.531], [-26.034, 3.123, 14.534], [-9.037, 0.049, 14.399], [-22.475, 0.05, 14.389], [-2.412, 0.06, 14.397], [-15.875, -0.004, 14.347], [-5.84, 2.258, 14.543], [-19.254, 2.136, 14.554], [-12.567, 0.048, 15.123], [-26.024, -0.057, 15.112], [-8.054, 5.611, 15.912], [-21.597, 4.597, 15.715], [-1.279, -0.004, 15.806], [-14.808, -0.052, 15.802], [-1.33, 5.151, 17.788], [-23.774, 2.418, 17.879], [-10.347, 5.042, 17.937], [-5.813, 2.366, 17.898], [-19.264, 5.15, 18.012], [-14.821, 2.396, 17.941], [-3.557, 3.807, 17.898], [-25.913, 1.134, 17.968], [-12.481, 3.79, 17.923], [-8.016, 1.002, 17.796], [-21.5, 3.921, 17.678], [-17.027, 1.12, 17.915], [-1.367, 2.55, 17.939], [-23.794, 5.305, 17.9], [-10.326, 2.5, 17.902], [-5.788, 5.193, 18.038], [-19.285, 2.554, 17.879], [-14.794, 5.22, 17.792], [-3.588, 1.104, 17.754], [-25.952, 3.826, 17.84], [-12.493, 1.1, 17.881], [-8.036, 3.696, 17.885], [-21.492, 1.205, 17.843], [-17.04, 3.814, 17.794], [-2.857, 2.431, 19.983], [-25.288, 5.166, 20.019], [-11.832, 2.453, 20.03], [-7.345, 5.152, 20.006], [-20.785, 2.536, 19.954], [-16.308, 5.196, 19.963], [-5.043, 1.08, 20.029], [-0.617, 3.837, 19.967], [-14.078, 1.097, 19.982], [-9.562, 3.79, 20.014], [-23.021, 1.13, 20.001], [-18.518, 3.838, 20.022], [-2.842, 5.166, 19.951], [-25.285, 2.488, 20.024], [-11.835, 5.18, 20.027], [-7.319, 2.382, 19.971], [-20.811, 5.198, 19.986], [-16.319, 2.485, 19.993], [-5.093, 3.778, 20.029], [-0.618, 1.091, 19.977], [-14.081, 3.843, 19.971], [-9.576, 1.074, 19.967], [-23.024, 3.846, 19.944], [-18.568, 1.138, 20.023], [-4.373, 5.178, 22.109], [-26.802, 2.461, 22.109], [-13.344, 5.178, 22.109], [-8.858, 2.461, 22.109], [-22.316, 5.178, 22.109], [-17.83, 2.461, 22.109], [-2.13, 1.102, 22.109], [-24.559, 3.82, 22.109], [-11.102, 1.102, 22.109], [-6.616, 3.82, 22.109], [-20.073, 1.102, 22.109], [-15.587, 3.82, 22.109], [-4.373, 2.461, 22.109], [-26.802, 5.178, 22.109], [-13.344, 2.461, 22.109], [-8.858, 5.178, 22.109], [-22.316, 2.461, 22.109], [-17.83, 5.178, 22.109], [-2.13, 3.82, 22.109], [-24.559, 1.102, 22.109], [-11.102, 3.82, 22.109], [-6.616, 1.102, 22.109], [-20.073, 3.82, 22.109], [-15.587, 1.102, 22.109], [-1.382, 5.178, 24.254], [-23.812, 2.461, 24.254], [-10.354, 5.178, 24.254], [-5.868, 2.461, 24.254], [-19.326, 5.178, 24.254], [-14.84, 2.461, 24.254], [-3.625, 3.82, 24.254], [-26.055, 1.102, 24.254], [-12.597, 3.82, 24.254], [-8.111, 1.102, 24.254], [-21.569, 3.82, 24.254], [-17.083, 1.102, 24.254], [-1.382, 2.461, 24.254], [-23.812, 5.178, 24.254], [-10.354, 2.461, 24.254], [-5.868, 5.178, 24.254], [-19.326, 2.461, 24.254], [-14.84, 5.178, 24.254], [-3.625, 1.102, 24.254], [-26.055, 3.82, 24.254], [-12.597, 1.102, 24.254], [-8.111, 3.82, 24.254], [-21.569, 1.102, 24.254], [-17.083, 3.82, 24.254]]}, "run_times": ["search of a film's placings with PET-MAD (216 atoms): 383 s on 16 vCPUs (AMD EPYC).", "r²SCAN+rVV10 relaxation of a slab, 5 runs (96 to 216 atoms): 122 to 1,033 s each on 16 vCPUs (AMD EPYC, Intel Xeon).", "r²SCAN+rVV10 levels of a slab (216 atoms): 305 s on 16 vCPUs (AMD EPYC)."]}